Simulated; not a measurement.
{"formula": "Bi4Cu4S9", "space_group": "Pnma", "property": "refractive index and optical absorption", "method": {"name": "r²SCAN with spin–orbit coupling, by independent particles, with the shift that would give HSE06's gap without the coupling, and without excitons, local fields or phonons", "program": "dft", "known_error": "In our tests it missed 15 measured gaps of compounds of Tl, Pb or Bi by 0.4 eV on average, mostly too low, and eight refractive indices were 4% too high."}, "notes": ["Each transition is smeared by 0.1 eV, which limits how well an onset is placed.", "The remaining notes are on the crystal's structure and ground state.", "The ground state's band edges weren't searched for again with spin–orbit coupling, so its gap with that may be too wide. The ground state's two gaps alone don't show whether spin–orbit coupling has inverted the bands.", "r²SCAN puts Cu's and Ag's filled d levels too high, so such a compound's gap is typically 0.6 to 1.1 eV too narrow, and can close.", "With spin–orbit coupling a gap in r²SCAN is usually too narrow, unless the bands are inverted, so it needn't be nearer the real one than the gap without."], "caution": "The crystal's structure or ground state is in some doubt; see the notes after the results.", "values": {"refractive_index_at_long_wavelengths": 3.68, "electronic_permittivity": 13.6, "refractive_index_at_589_nm": 4.31, "refractive_index_at_589_nm_by_polarisation": {"along a": 4.27, "along b": 4.19, "along c": 4.5}, "birefringence_at_long_wavelengths": 0.3, "birefringence_at_589_nm": 0.302, "abbe_number": null, "onset_of_direct_absorption_at_1_per_μm_eV": 1.19, "onset_above_band_gap_eV": 0.12, "onset_of_direct_absorption_at_10_per_μm_eV": 1.59, "direct_absorption_at_589_nm_per_μm": 29, "efficiency_of_an_ideal_solar_cell_0.5_μm_thick_by_direct_absorption_percent": 29.7}, "structure": {"cell": {"a": 31.896, "b": 3.924, "c": 11.616}, "sites": [["Bi", "4c", 0.0275, 0.25, 0.1302], ["Bi", "4c", 0.2205, 0.25, 0.8524], ["Bi", "4c", 0.3918, 0.25, 0.2644], ["Bi", "4c", 0.4097, 0.25, 0.896], ["Cu", "4c", 0.0153, 0.25, 0.5816], ["Cu", "4c", 0.1362, 0.25, 0.1122], ["Cu", "4c", 0.1947, 0.25, 0.5657], ["Cu", "4c", 0.3053, 0.25, 0.6575], ["S", "4c", 0.0203, 0.25, 0.3691], ["S", "4c", 0.0303, 0.25, 0.8842], ["S", "4c", 0.0857, 0.25, 0.6089], ["S", "4c", 0.1435, 0.25, 0.9195], ["S", "4c", 0.154, 0.25, 0.4027], ["S", "4c", 0.1899, 0.25, 0.2473], ["S", "4c", 0.2628, 0.25, 0.5068], ["S", "4c", 0.3165, 0.25, 0.1733], ["S", "4c", 0.4023, 0.25, 0.6683]], "relaxed_in": "r²SCAN", "starting_structure": "a measured one from the Crystallography Open Database"}, "ground_state": {"method": "r²SCAN", "program": "dft", "energy_above_hull_meV_per_atom": 17, "magnetic_order": "none"}, "notes_on_the_results": {"notes": ["Every transition is moved up by 0.61 eV, which without the coupling would make the least direct gap 1.55 eV, as in HSE06. The coupling narrows r²SCAN's least direct gap by 0.47 eV, to 0.47 eV, which the shift makes 1.08 eV. It narrows r²SCAN's band gap by 0.48 eV, and the same change turns the 1.55 eV in HSE06 into 1.07 eV.", "Some polarisation reaches 1 per μm at 1.09 eV, and at 1.30 eV all of them do, a spread of 0.21 eV. By axis, it is first reached at 1.30 eV along a, 1.09 eV along b and 1.19 eV along c.", "Up to 8 eV, the mean ε₂, smoothed by 0.1 eV, has a peak of 14 at 2.6 eV.", "Light of 589 nm lies above the direct gap, so the index there is the real part of a complex one, which we haven't tested and which can change fast with the wavelength. The mean index doesn't rise from 656 nm to 486, where it is 4.36 and 3.84, so it has no Abbe number.", "Sunlight (AM1.5G) offers 44.9 mA/cm² above the band gap of 1.07 eV, of which a film 500 nm thick on a mirror, with no reflection at its front, absorbs 41.6. With only the radiative loss of a perfect absorber with that gap, a film's efficiency would be 29.7%. That is as uncertain as the absorption near the edge.", "Without the coupling, by the same functional and shift, absorption would reach 1 per μm at 1.73 eV, which is 0.18 eV above its band gap of 1.55 eV; the spread between polarisations would be 0.27 eV; at 589 nm the absorption would be 11 per μm and the index 4.47; a film's efficiency would be 26.0%.", "Local fields, which are strong in a molecule or a molecular ion, would lower the index most along its bonds, and can halve the birefringence. The shift exceeds the unshifted direct gap with the coupling, so the strength of the absorption near the edge is uncertain.", "The remaining notes are on the crystal's structure and ground state.", "Learned potentials relaxed some other structures of this formula and put them higher, and DFT didn't calculate them, so one may still be lower."]}, "run_times": {"this_property": ["r²SCAN single point (68 atoms, 10 k-points): 23 s on 16 vCPUs (AMD EPYC).", "HSE06 single point with band energies (68 atoms, 6 k-points, bands at 3 k-points): 99 s on 32 vCPUs (AMD EPYC).", "r²SCAN+SOC single point with band energies (68 atoms, 21 k-points, with a search for the band edges over many further k-points): 3.9 min on 16 vCPUs (AMD EPYC).", "r²SCAN+SOC ground state and band symmetries (68 atoms, 64 k-points): 4.8 h on 32 vCPUs (AMD EPYC).", "r²SCAN+SOC single point with independent-particle optics (68 atoms, 21 k-points, 168-point k-mesh for the optics, 1,304 bands): 75 min on 16 vCPUs (AMD EPYC).", "r²SCAN single point with independent-particle optics, 2 runs (68 atoms, 652 bands): 2.9 min (28 k-points, 14-point k-mesh for the optics, k·p interpolation between the k-points) and 7.6 min (21 k-points, 168-point k-mesh for the optics) on 16 vCPUs (AMD EPYC).", "Together these used 179 vCPU-hours."]}}